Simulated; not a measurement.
{"formula": "Zr3Pd2PtIn3", "space_group": "P-62m", "property": "surface energy and work function", "of": {"face": "(1 1 -2 0)", "terminations": ["2 In, with Pd2Pt at 1.01 Å beneath it as cut", "In, with 2 Zr at 0.55 Å beneath it as cut"]}, "method": {"name": "r²SCAN on a slab", "program": "dft", "known_error": "In our r²SCAN tests, work functions were 0.2 eV too low on average and up to 0.7 (37 faces of 16 crystals), and five elements' mean surface energies within 21% of measurement; compounds' are untested."}, "notes": ["The surface stress is rough: in our test on one face of a metal, it went from 0.8 to 1.9 N/m with the mesh and the thickness.", "The cut breaks 21.2 Zr–In (3.10 to 3.18 Å), 8.5 Pd–In (2.75 Å), 8.5 Zr–Pd (2.93 Å) and 2.1 Zr–Pt (2.94 Å) bonds per nm², for the two new faces together.", "The slab's two sides differ, so its energy and stress are their means, and any pair of numbers is in the order of the terminations.", "The slab is bare and stoichiometric. A learned potential (PET-OMat) chose its cut and starting positions, from which r²SCAN relaxed it, with its middle held. A reconstruction may have been missed, and no other thickness was tried.", "The values leave out spin–orbit coupling."], "values": {"mean_surface_energy_J_per_m2": 1.73, "work_function_eV": [4.13, 3.95], "mean_tensile_surface_stress_averaged_over_directions_N_per_m": 2.5, "outer_atoms_move_out_from_slab_middle_A": [{"In": 0.0}, {"In": 0.1}]}, "structure": {"cell": {"a": 7.465, "c": 3.648}, "sites": [["Zr", "3f", 0.3937, 0, 0], ["Pd", "2d", "1/3", "2/3", 0.5], ["Pt", "1a", 0, 0, 0], ["In", "3g", 0.7288, 0, 0.5]], "relaxed_in": "r²SCAN", "starting_structure": "a calculated one from the Open Quantum Materials Database", "slab": {"atoms": 27, "thickness_A": 11.2, "surface_cell": {"a": 3.65, "b": 12.93, "gamma": 90.0}}}, "ground_state": {"method": "r²SCAN", "program": "dft", "energy_above_hull_meV_per_atom": 40, "magnetic_order": "none"}, "notes_on_the_results": {"notes": ["Another cut of this face gives 1.8 J/m², as the mean of its two sides."]}, "run_times": {"this_property": ["The learned potential PET-OMat, first guess at the structure, which DFT may not use (9 atoms): 13 s on 4 vCPUs (AMD EPYC).", "The learned potential PET-OMat, screening and relaxations of candidate slabs, 3 runs (at most 112 atoms): from 49 s (1 face) to 4.0 min (10 faces) on 16 vCPUs (AMD EPYC), summing to 5.8 min.", "r²SCAN relaxation in a fixed cell, 6 runs (cell with vacuum): from 21 s (18 atoms, 50 k-points, 6 steps) to 6.9 min (72 atoms, 15 k-points, 6 steps) on 16 vCPUs, summing to 12 min.", "r²SCAN single point, 9 runs: from 20 s (18 atoms, 120 k-points, cell with vacuum) to 6.5 min (72 atoms, 28 k-points, cell with vacuum) on 16 vCPUs, summing to 21 min.", "r²SCAN single point, 3 runs (9 atoms): from 3.9 min (1,225 k-points) to 4.0 min (1,320 k-points) on 4 vCPUs (Intel Xeon), summing to 12 min.", "Together these used 11 vCPU-hours.", "These runs were for 6 cuts of its faces together."]}}